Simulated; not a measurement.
{"material": "amorphous SiO₂/largely crystalline HfO₂ with an oxide layer of 50% Al and 50% Mg, at 3.6×10¹⁴ cations/cm²", "family": "thinner and thicker dipole layers between amorphous silica and largely crystalline hafnia", "design": {"dopant": "Mg", "codopant": "Al", "share": 50, "cations": 4}, "added_cations_1e14_per_cm2": {"Al": 1.81, "Mg": 1.81}, "method": "Learned potentials made this structure. NEP89 quenched the two films, and PET-MAD relaxed them, and then, with every mass set to 25 u, melted the middle of the stack at 5000 K, held it at 3200 K for 4.5 ps, cooled it to 1400 K in 9 ps and then to 100 K, and relaxed it. r²SCAN at 500 eV (PAW, Γ point, dipole correction) then relaxed it for up to 12 steps, towards 0.12 eV/Å. Atoms tagged 0 stayed where the potentials put them, and those tagged 2 moved as one body. The undoped stacks' and crystalline oxides' values were calculated beforehand in the DFT code, with the same PAW files. A threshold shift is the vacuum step of a blank, which is the same stack with a layer of HfO₂, less this stack's. The blank's layer has as many cations as this one. What HSE06 adds to the blank is taken from a blank with eight. No cell was tested for whether bonds still join the silica to the hafnia.", "check_against_measurements": "At this dose the method failed its check. With La, Al and Y, mean shifts from the blank were 0.165 V off, where predicting no shift gives 0.166, though the three came out in the measured order. From the stack with no layer, which wasn't the check's zero, they were 0.05 V off. The measured values were interpolated or scaled from other doses, and the other elements and quantities are unchecked at this one. Measured with Al alone, in other stacks: +40 mV for each 10¹⁴/cm² (Suarez-Segovia et al., IEEE Electron Device Letters), and +0.12 V for 0.56 nm of its oxide (Zheng et al., IEEE Transactions on Electron Devices, 2022). Measured with Mg alone, in other stacks: −0.2 V (Ritzenthaler et al., ICICDT 2015) and −0.5 V (Sato et al., VLSI Symposium 2008), both at unknown doses.", "limits": "There is no silicon channel, gate metal or fixed charge, and the layer was put at the interface by hand. The potentials have no explicit long-range electrostatics. PET-MAD's energies favour large dipoles more than r²SCAN's do, so it probably exaggerates differences between layers. The slab's free faces can set its gap. The melt's height is fixed by an assumed volume for each oxide, which the added thickness mostly repeats.", "note": "This is one small glass. Its step scatters from glass to glass by 0.6 to 1.2 V, depending on the layer, so only the mean of many is a prediction. A state's shares are as the DFT code divides it among the atoms, and another division would give other shares.", "zero_of_the_shifts": "The blank only adds HfO₂ to HfO₂, which should shift nothing, yet its vacuum step lies 0.21 ± 0.05 V from that of the stack with no layer, for an unknown cause. So the zero of these shifts is unsure by about that much, and those from the blank were mostly more negative than the measured ones. This layer's mean shift is negative from the blank and positive from the stack with no layer, so the calculation doesn't show which way it moves a threshold.", "threshold_shift_of_all_cells_V": {"mean": -0.054, "standard_error": 0.075, "cells": 126, "mean_from_the_stack_with_no_layer": 0.156}, "r2SCAN": {"vacuum_step_hafnia_less_silica_eV": -1.888, "slab_gap_eV": 4.028, "highest_filled_state_shares": {"O": 0.95, "Si": 0.0, "Hf": 0.04, "Mg": 0.0, "Al": 0.0}, "lowest_empty_state_shares": {"O": 0.43, "Si": 0.0, "Hf": 0.56, "Mg": 0.0, "Al": 0.0}, "threshold_shift_V": -0.068, "largest_force_left_eV_per_angstrom": 0.2, "dopants": {"Al": {"effective_coordination_number": 3.92, "oxygen_bond_angstrom": 1.764, "share_of_its_oxygens_on_Si": 0.71, "share_of_its_oxygens_on_Hf": 0.43}, "Mg": {"effective_coordination_number": 4.03, "oxygen_bond_angstrom": 2.002, "share_of_its_oxygens_on_Si": 0.43, "share_of_its_oxygens_on_Hf": 0.57}}, "Si_O_Si_bridges": 42, "oxygens_on_one_Si": 12, "O_O_bonds": 0}, "structure_from_the_learned_potentials": {"cell_angstrom": [10.5, 10.5, 27.0], "elements": "O O O O O Si O Si O O O O Si O Si O Si O Si O O O O Si O Si Si Si O Si O O O Si O Si Si O Si Si O O Si O O Si O Si O O O O O O O Si Si O O O O Si O O O O O O Si O O Si O O O O Hf O Hf Hf Hf Hf O O O O O O O Hf O O O O O O Hf O Hf Hf O O O O O O Hf O O O O Hf O Hf O O O Hf O Hf O O O O Hf O O O O O Hf Hf Hf O O Hf Hf O O Hf O Hf Hf Hf O Mg O Mg Al O Al O O", "tags": "111010001010100110011111111010010001111111010010001100111010000001000010112111222221212221211121221211112122112121212222221122122212111112112112111111111", "positions_angstrom": [[3.693, 1.916, 9.856], [2.305, 7.713, 9.676], [6.86, 6.058, 11.936], [7.817, 4.798, 7.806], [9.812, 2.838, 11.552], [1.522, 1.25, 6.055], [5.402, 3.393, 7.549], [4.64, 0.647, 6.186], [9.696, 9.462, 14.299], [2.52, 8.545, 5.235], [4.146, 4.656, 9.604], [1.077, 5.396, 6.536], [4.384, 0.554, 9.268], [9.558, 6.74, 7.767], [8.636, 4.002, 6.65], [9.774, 1.088, 9.503], [2.619, 7.581, 11.262], [3.071, 0.876, 5.941], [10.462, 2.067, 8.409], [3.753, 1.36, 12.406], [3.717, 8.614, 11.716], [7.648, 6.857, 9.55], [2.562, 5.468, 18.264], [10.393, 4.073, 10.649], [1.395, 1.163, 11.231], [10.425, 6.609, 12.37], [4.149, 0.798, 13.859], [1.106, 8.886, 5.953], [0.427, 5.211, 11.693], [4.436, 5.568, 5.554], [0.708, 10.421, 5.492], [0.669, 3.213, 9.47], [4.964, 9.688, 5.553], [10.241, 6.297, 6.348], [1.336, 2.779, 5.45], [9.054, 0.144, 13.542], [6.12, 5.123, 12.984], [9.527, 0.302, 12.007], [3.71, 4.664, 11.167], [10.283, 1.347, 11.059], [5.63, 5.806, 14.375], [9.301, 4.909, 9.842], [2.011, 4.146, 6.082], [1.23, 7.718, 12.206], [1.316, 8.785, 7.579], [4.153, 4.334, 8.034], [2.584, 3.534, 11.478], [5.995, 3.208, 6.025], [0.04, 7.7, 5.57], [4.352, 5.691, 7.175], [3.106, 6.082, 11.554], [6.788, 8.547, 11.556], [7.597, 3.036, 5.919], [9.241, 5.176, 5.681], [3.03, 10.16, 9.15], [2.817, 1.952, 11.224], [7.604, 7.245, 11.145], [9.753, 3.099, 7.391], [7.405, 0.201, 13.589], [5.626, 4.54, 5.16], [3.855, 8.33, 7.474], [4.02, 8.399, 5.844], [4.667, 7.1, 5.108], [5.421, 1.825, 5.421], [1.115, 1.322, 7.6], [5.375, 10.481, 10.362], [2.792, 3.655, 7.435], [5.012, 0.698, 7.771], [2.661, 8.774, 8.496], [3.067, 4.83, 5.04], [4.92, 4.366, 12.188], [8.626, 5.834, 8.736], [2.85, 0.802, 14.79], [5.808, 0.213, 18.369], [2.336, 1.963, 21.958], [5.914, 2.956, 18.256], [4.234, 9.197, 17.808], [0.99, 8.178, 16.021], [7.586, 8.36, 21.531], [2.334, 5.774, 20.436], [0.585, 8.361, 21.534], [0.586, 3.11, 21.534], [7.586, 6.887, 20.143], [6.98, 8.377, 15.564], [0.585, 9.612, 19.949], [7.213, 3.95, 13.259], [0.586, 1.639, 20.144], [5.837, 7.215, 21.958], [0.586, 4.362, 19.951], [6.018, 6.715, 16.13], [9.333, 9.654, 21.905], [5.606, 5.402, 17.804], [0.537, 2.755, 16.245], [7.38, 2.862, 16.087], [9.334, 1.963, 21.957], [2.585, 0.238, 18.077], [4.086, 8.36, 21.535], [7.584, 1.638, 20.143], [7.608, 9.304, 17.741], [5.835, 5.774, 20.436], [10.232, 6.661, 13.96], [4.053, 2.567, 16.499], [7.794, 5.732, 16.318], [4.945, 10.18, 16.14], [2.335, 7.214, 21.96], [9.275, 8.227, 17.464], [5.834, 0.525, 20.433], [9.335, 7.213, 21.959], [2.296, 8.231, 18.208], [5.979, 8.119, 17.981], [4.083, 4.36, 19.952], [4.078, 3.932, 17.999], [7.585, 9.611, 19.948], [2.244, 6.84, 16.808], [4.083, 9.61, 19.95], [5.019, 9.906, 13.511], [2.333, 9.655, 21.908], [2.335, 0.525, 20.434], [0.586, 6.888, 20.145], [9.335, 0.525, 20.432], [5.835, 1.964, 21.958], [5.835, 4.406, 21.91], [7.503, 0.32, 16.267], [9.318, 5.412, 18.393], [7.585, 3.11, 21.534], [4.085, 1.638, 20.145], [0.68, 5.558, 16.441], [4.085, 6.887, 20.147], [7.583, 4.361, 19.951], [2.332, 4.405, 21.911], [7.629, 4.333, 17.781], [9.336, 5.774, 20.435], [0.476, 4.144, 17.818], [5.433, 1.671, 14.53], [9.195, 2.964, 17.923], [2.18, 1.566, 16.569], [5.789, 1.545, 16.823], [9.335, 4.403, 21.907], [2.213, 2.996, 18.128], [0.5, 9.306, 17.752], [5.836, 9.656, 21.907], [9.396, 1.5, 16.564], [7.322, 2.307, 14.173], [4.085, 3.11, 21.535], [9.244, 1.603, 14.39], [9.57, 6.698, 15.95], [4.05, 7.484, 16.311], [0.706, 8.417, 14.12], [6.317, 9.838, 14.849], [9.271, 0.209, 18.261], [5.282, 9.383, 11.71], [9.178, 7.28, 11.596], [0.518, 0.286, 16.436]]}, "structure_after_r2SCAN": {"cell_angstrom": [10.5, 10.5, 27.0], "elements": "O O O O O Si O Si O O O O Si O Si O Si O Si O O O O Si O Si Si Si O Si O O O Si O Si Si O Si Si O O Si O O Si O Si O O O O O O O Si Si O O O O Si O O O O O O Si O O Si O O O O Hf O Hf Hf Hf Hf O O O O O O O Hf O O O O O O Hf O Hf Hf O O O O O O Hf O O O O Hf O Hf O O O Hf O Hf O O O O Hf O O O O O Hf Hf Hf O O Hf Hf O O Hf O Hf Hf Hf O Mg O Mg Al O Al O O", "tags": "111010001010100110011111111010010001111111010010001100111010000001000010112111222221212221211121221211112122112121212222221122122212111112112112111111111", "positions_angstrom": [[3.752, 1.92, 9.789], [2.381, 7.639, 9.632], [6.882, 6.122, 12.023], [7.817, 4.798, 7.806], [9.851, 2.735, 11.535], [1.522, 1.25, 6.055], [5.402, 3.393, 7.549], [4.64, 0.647, 6.186], [10.335, 9.476, 14.357], [2.52, 8.545, 5.235], [4.197, 4.649, 9.598], [1.077, 5.396, 6.536], [4.403, 0.534, 9.241], [9.558, 6.74, 7.767], [8.636, 4.002, 6.65], [9.816, 1.047, 9.487], [2.768, 7.499, 11.197], [3.071, 0.876, 5.941], [10.462, 2.067, 8.409], [3.934, 1.28, 12.263], [3.888, 8.528, 11.606], [7.709, 6.844, 9.606], [3.434, 5.094, 18.113], [10.384, 4.016, 10.636], [1.51, 1.157, 11.188], [10.608, 6.52, 12.371], [4.624, 0.777, 13.615], [1.106, 8.886, 5.953], [0.518, 5.119, 11.649], [4.436, 5.568, 5.554], [0.708, 10.421, 5.492], [0.683, 3.191, 9.462], [4.964, 9.688, 5.553], [10.241, 6.297, 6.348], [1.336, 2.779, 5.45], [9.499, -0.014, 13.521], [6.368, 4.899, 12.906], [9.765, 0.115, 11.935], [3.85, 4.604, 11.176], [10.4, 1.269, 11.015], [6.012, 5.292, 14.439], [9.296, 4.872, 9.841], [2.011, 4.146, 6.082], [1.384, 7.638, 12.128], [1.316, 8.785, 7.579], [4.153, 4.334, 8.034], [2.713, 3.496, 11.51], [5.995, 3.208, 6.025], [0.04, 7.7, 5.57], [4.352, 5.691, 7.175], [3.271, 6.027, 11.59], [7.016, 8.581, 11.506], [7.597, 3.036, 5.919], [9.241, 5.176, 5.681], [3.038, 10.142, 9.184], [2.931, 1.934, 11.185], [7.74, 7.204, 11.201], [9.753, 3.099, 7.391], [7.867, 0.002, 13.692], [5.626, 4.54, 5.16], [3.855, 8.33, 7.474], [4.02, 8.399, 5.844], [4.667, 7.1, 5.108], [5.421, 1.825, 5.421], [1.115, 1.322, 7.6], [5.472, 10.441, 10.244], [2.792, 3.655, 7.435], [5.012, 0.698, 7.771], [2.661, 8.774, 8.496], [3.067, 4.83, 5.04], [5.109, 4.246, 12.112], [8.626, 5.834, 8.736], [3.48, 0.586, 14.692], [6.622, -0.214, 18.25], [3.206, 1.512, 21.827], [6.755, 2.534, 18.182], [5.069, 8.818, 17.645], [1.791, 7.792, 15.894], [8.456, 7.91, 21.4], [3.204, 5.324, 20.305], [1.455, 7.911, 21.403], [1.456, 2.66, 21.402], [8.456, 6.437, 20.012], [7.416, 7.912, 14.897], [1.455, 9.162, 19.818], [7.574, 3.805, 12.901], [1.456, 1.188, 20.012], [6.706, 6.765, 21.826], [1.456, 3.912, 19.82], [6.807, 6.39, 15.948], [10.203, 9.204, 21.774], [6.464, 5.028, 17.775], [1.413, 2.359, 16.088], [7.86, 2.679, 15.849], [10.204, 1.512, 21.826], [3.476, -0.187, 17.987], [4.956, 7.91, 21.403], [8.454, 1.187, 20.012], [8.498, 9.034, 17.718], [6.704, 5.324, 20.304], [10.594, 6.524, 13.97], [4.899, 2.153, 16.427], [8.552, 5.388, 16.175], [5.729, 9.899, 15.939], [3.205, 6.763, 21.828], [10.071, 7.86, 17.313], [6.704, 0.074, 20.302], [10.205, 6.763, 21.828], [3.108, 7.812, 18.088], [6.91, 7.79, 17.655], [4.953, 3.91, 19.821], [4.934, 3.558, 17.87], [8.455, 9.161, 19.816], [3.07, 6.461, 16.663], [4.953, 9.16, 19.819], [5.379, 9.839, 13.25], [3.203, 9.205, 21.776], [3.204, 0.075, 20.303], [1.455, 6.438, 20.013], [10.205, 0.075, 20.301], [6.705, 1.514, 21.827], [6.704, 3.956, 21.778], [8.424, 0.066, 16.372], [10.153, 4.984, 18.232], [8.455, 2.659, 21.403], [4.955, 1.188, 20.013], [1.514, 5.151, 16.292], [4.955, 6.436, 20.016], [8.453, 3.911, 19.819], [3.202, 3.954, 21.779], [8.397, 3.945, 17.616], [10.205, 5.324, 20.304], [1.279, 3.724, 17.647], [5.901, 1.685, 14.098], [9.947, 2.557, 17.584], [3.035, 1.2, 16.532], [6.654, 1.161, 16.722], [10.204, 3.953, 21.776], [3.044, 2.632, 18.037], [1.337, 8.894, 17.646], [6.706, 9.205, 21.776], [10.29, 1.052, 16.292], [7.8, 2.229, 13.947], [4.955, 2.659, 21.404], [9.759, 1.478, 14.249], [10.344, 6.256, 15.958], [4.855, 7.198, 16.23], [1.189, 8.218, 14.12], [6.661, 9.386, 14.441], [10.225, -0.197, 18.188], [5.446, 9.287, 11.513], [9.296, 7.174, 11.7], [1.416, -0.12, 16.353]]}, "run_times": ["melt and quench of 2 cells with the learned potential PET-MAD, 64 runs (153 atoms): 1,910 to 5,342 s each on 4 vCPUs (AMD EPYC, Intel Xeon).", "r²SCAN relaxation, 128 runs (153 atoms): 105 to 599 s each on 16 vCPUs (AMD EPYC, Intel Xeon).", "HSE06 single point, 3 runs (153 atoms): 315 to 392 s each on 16 vCPUs (AMD EPYC)."]}